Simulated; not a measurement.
{"formula": "Rh5In4Sn", "space_group": "P4/mmm", "property": "plasma frequency and Fermi velocity", "method": {"name": "r²SCAN", "program": "The DFT code and BoltzTraP2 26.3.1", "known_error": "In our tests on 28 metals, its plasma frequencies missed the measured ones by 13% in the median and were mostly too high, most of all in the magnets Fe and FeSn, at 1.7 and 2.6 times the measured."}, "notes": ["BoltzTraP2 interpolated the bands from 2079 irreducible k-points. The sums over the Fermi surface are at 300 K, without spin–orbit coupling. The plasma frequency is Drude's, unscreened. All electrons are taken to have one mean free path λ, which isn't calculated. Correlations that make electrons heavier are left out."], "structure": {"cell": {"a": 3.12, "c": 17.01}, "sites": [["Rh", "1a", 0, 0, 0], ["Rh", "2g", 0, 0, 0.1984], ["Rh", "2g", 0, 0, 0.4027], ["In", "2h", 0.5, 0.5, 0.099], ["In", "2h", 0.5, 0.5, 0.2976], ["Sn", "1d", 0.5, 0.5, 0.5]], "relaxed_in": "r²SCAN", "starting_structure": "a calculated one from the Alexandria database"}, "values": {"plasma_frequency_eV": 5.04, "rms_fermi_velocity_1e5_m_per_s": 6.54, "resistivity_times_mean_free_path_1e-16_ohm_m2": 14.1, "lowest_plasma_frequency_eV": 4.46, "highest_plasma_frequency_eV": 6.03, "resistivity_times_mean_free_path_along_best_axis_1e-16_ohm_m2": 10.3, "resistivity_times_mean_free_path_along_worst_axis_1e-16_ohm_m2": 17.2}, "ground_state": {"method": "r²SCAN", "program": "dft", "energy_above_hull_meV_per_atom": 31, "magnetic_order": "none"}, "notes_on_the_results": {"notes": ["The plasma frequency is 4.46 eV in the ab plane and 6.03 along c, with a root mean square of 5.04. On their own k-mesh, these sums have 0.38 states per eV and atom at the Fermi level.", "The resistivity times λ is 17.2 × 10⁻¹⁶ Ω m² in the ab plane and 10.3 along c, with a harmonic mean of 14.1."]}, "run_times": {"this_property": ["r²SCAN single point with band energies (10 atoms, 324 k-points, bands at 63 k-points): 17 s on 4 vCPUs (AMD EPYC).", "r²SCAN single point with band energies, 9 runs (10 atoms, 324 k-points): from 10 s (bands at 144 k-points) to 26 s (bands at 1,039 k-points) on 16 vCPUs, summing to 2.8 min.", "BoltzTraP2, band interpolation and Boltzmann transport, 5 runs (10 atoms): from 7 s (10 bands, 63 irreducible k-points) to 42 s (11 bands, 2,079 irreducible k-points) on 4 vCPUs (AMD EPYC), summing to 79 s.", "Together these used 50 vCPU-minutes."]}}